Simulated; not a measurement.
{"material": "Ru2B3", "structure_type": "space group P6_3/mmc", "space_group": "P6_3/mmc (194)", "method": "Plane-wave PAW DFT, on a perfect, fully ordered crystal. r²SCAN, PBEsol and RPBE each relaxed it at 0 K within its space group, and searched its primitive cell for a lower electronic or magnetic state. Each keeps its own lattice. The main method is r²SCAN, whose lattice and moments any further method takes, with no such search. Spin–orbit coupling is left out unless it's named. The linearised Boltzmann equation was solved with harmonic phonons and their couplings from density-functional perturbation theory. It leaves out thermal expansion, anharmonicity, defects, and scattering by other electrons or by spins. A mean resistivity is that of the mean conductivity. A mean free path is the Fermi surface's ρλ over the resistivity, unless it's weighted by the current.", "lab_check": "This method missed its lab check. At room temperature the main method differed from the measured phonon-limited resistivities of 10 compounds by a factor of 1.6 on average (7 too low). Studies of one compound can differ by 70%. It differed from 16 less certain values, most of which include defects' resistance, by a factor of 1.9 on average (15 too low).", "conventional_cell_by_method": {"r²SCAN": {"a_A": 2.909, "c_A": 12.7621}, "PBEsol": {"a_A": 2.8925, "c_A": 12.7397}, "RPBE": {"a_A": 2.9325, "c_A": 12.8669}}, "primitive_cell_in_r²SCAN": {"vectors_A": [[2.909, 0.0, 0.0], [-1.4545, 2.5193, 0.0], [0.0, 0.0, 12.7621]], "fractional_sites": [["Ru", 0.3333, 0.6667, 0.6399], ["Ru", 0.6667, 0.3333, 0.1399], ["Ru", 0.6667, 0.3333, 0.3601], ["Ru", 0.3333, 0.6667, 0.8601], ["B", 0.3333, 0.6667, 0.25], ["B", 0.6667, 0.3333, 0.75], ["B", 0.3333, 0.6667, 0.0308], ["B", 0.6667, 0.3333, 0.5308], ["B", 0.6667, 0.3333, 0.9692], ["B", 0.3333, 0.6667, 0.4692]]}, "by_method": {"r²SCAN": {"resistivity_uohm_cm": {"295 K": {"along a": 4.23, "along c": 8.29, "mean": 5.05}, "373 K": {"along a": 5.86, "along c": 11.6, "mean": 7.02}, "673 K": {"along a": 11.9, "along c": 24.1, "mean": 14.3}}, "at_295_K": {"mean_free_path_nm": {"along a": 31.1, "along c": 23.5}, "current_weighted_mean_free_path_nm": {"along a": 34.3, "along c": 25.9}}, "on_the_0_K_Fermi_surface": {"electron_phonon_coupling": 0.131, "transport_coupling": {"along a": 0.124, "along c": 0.173}, "log_mean_phonon_meV": 36.5, "squared_plasma_energy_eV2": {"along a": 26.9, "along c": 18.4}}}, "PBEsol": {"resistivity_uohm_cm": {"295 K": {"along a": 4.31, "along c": 8.17, "mean": 5.12}, "373 K": {"along a": 5.95, "along c": 11.4, "mean": 7.08}, "673 K": {"along a": 12.0, "along c": 23.7, "mean": 14.4}}, "at_295_K": {"mean_free_path_nm": {"along a": 30.5, "along c": 23.5}, "current_weighted_mean_free_path_nm": {"along a": 33.7, "along c": 26.0}}, "on_the_0_K_Fermi_surface": {"electron_phonon_coupling": 0.127, "transport_coupling": {"along a": 0.12, "along c": 0.163}, "log_mean_phonon_meV": 35.9, "squared_plasma_energy_eV2": {"along a": 25.9, "along c": 17.8}}}, "RPBE": {"resistivity_uohm_cm": {"295 K": {"along a": 4.6, "along c": 9.11, "mean": 5.51}, "373 K": {"along a": 6.35, "along c": 12.7, "mean": 7.62}, "673 K": {"along a": 12.8, "along c": 26.0, "mean": 15.4}}, "at_295_K": {"mean_free_path_nm": {"along a": 29.0, "along c": 21.7}, "current_weighted_mean_free_path_nm": {"along a": 32.0, "along c": 23.9}}, "on_the_0_K_Fermi_surface": {"electron_phonon_coupling": 0.127, "transport_coupling": {"along a": 0.12, "along c": 0.167}, "log_mean_phonon_meV": 34.8, "squared_plasma_energy_eV2": {"along a": 24.3, "along c": 16.6}}}, "r²SCAN with spin–orbit coupling": {"resistivity_uohm_cm": {"295 K": {"along a": 4.27, "along c": 8.53, "mean": 5.12}, "373 K": {"along a": 5.92, "along c": 12.0, "mean": 7.12}, "673 K": {"along a": 12.0, "along c": 24.8, "mean": 14.5}}, "at_295_K": {"mean_free_path_nm": {"along a": 30.7, "along c": 23.1}, "current_weighted_mean_free_path_nm": {"along a": 33.9, "along c": 25.4}}, "on_the_0_K_Fermi_surface": {"electron_phonon_coupling": 0.132, "transport_coupling": {"along a": 0.124, "along c": 0.174}, "log_mean_phonon_meV": 36.4, "squared_plasma_energy_eV2": {"along a": 26.7, "along c": 18.1}}}}, "mean_resistivity_at_295_K": {"range_across_methods_as_percent_of_their_mean": 8.9, "over_copper's_in_the_same_functional": {"r²SCAN": 3.05, "PBEsol": 3.16, "RPBE": 2.96, "r²SCAN with spin–orbit coupling": 3.09}}, "convergence_in_r²SCAN_at_295_K": {"meshes": {"electrons": [25, 25, 5], "phonons": [5, 5, 1], "scattering": [24, 24, 8]}, "compared_with": {"electrons": [35, 35, 8], "phonons": [7, 7, 2], "scattering": [34, 34, 12]}, "largest_change_of_the_resistivity_along_an_axis_percent": -0.2}, "run_times": ["r²SCAN relaxation of the crystal, with a search for lower electronic states, in the DFT code (10 atoms): 98 s on 32 vCPUs (AMD EPYC 9755).", "PBEsol relaxation of the crystal, with a search for lower electronic states, in the DFT code (10 atoms): 81 s on 32 vCPUs (Intel Xeon).", "RPBE relaxation of the crystal, with a search for lower electronic states, in the DFT code (10 atoms): 45 s on 32 vCPUs (Intel Xeon).", "r²SCAN phonons and phonon-limited resistivity, in the DFT code (10 atoms): 73 s on one H100.", "PBEsol phonons and phonon-limited resistivity, in the DFT code (10 atoms): 78 s on one H100.", "RPBE phonons and phonon-limited resistivity, in the DFT code (10 atoms): 71 s on one H100.", "r²SCAN with spin–orbit coupling phonons and phonon-limited resistivity, in the DFT code, 2 runs (10 atoms): 4,215 to 4,947 s each on 32 vCPUs (AMD EPYC, Intel Xeon).", "r²SCAN phonons and phonon-limited resistivity, in the DFT code, 2 runs (10 atoms): 956 to 3,379 s each on 32 vCPUs (AMD EPYC).", "PBEsol phonons and phonon-limited resistivity, in the DFT code (10 atoms): 1,795 s on 32 vCPUs (AMD EPYC 9755).", "RPBE phonons and phonon-limited resistivity, in the DFT code (10 atoms): 802 s on 32 vCPUs (Intel Xeon)."]}